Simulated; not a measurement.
{"material": "amorphous Zr₀.₈La₀.₂O₁.₉ on 4H-SiC", "family": "amorphous insulators on GaN and silicon carbide", "design": {"channel": "4H-SiC", "host": "Zr", "guest": "La", "share": 0.2, "nitrogen": 0}, "what": "one periodic stack of amorphous Zr₀.₈La₀.₂O₁.₉ and 4H-SiC(0001), with two interfaces", "formula": "La6Zr24C120H24O69Si120", "method": "Quenched from the melt with the learned potential PET-MAD, and partly relaxed in r²SCAN with the channel's inner planes held. The barriers use this stack's line-up, HSE06 edges for the channel, and dielectric-dependent PBE0 edges for the vibrating glass. The channel is two mirrored halves, whose backs are capped with hydrogen and face each other across a gap.", "check_against_measurements": {"summary": "Barriers for holes were compared with 18 photoemission values from three groups, mostly of simple oxides on GaN. A change of insulator within one group's values was 0.63 eV off, against 1.03 eV for predicting no change, but among the metal oxides alone it was hardly better than predicting no change. Barriers for electrons failed the same check (1.6 eV off, no better than no change), and oxynitrides, the interface's own dipole and the other properties are unchecked.", "properties": {"barrier for holes": {"bar": "missed, with an error in a change of 0.63 eV, where 0.5 was allowed and predicting no change gives 1.03", "least_change_taken_as_resolved": "0.65 eV"}}, "failed": {"barrier for electrons": "an error in a change of 1.63 eV, against a bar of 0.50 and 1.60 for predicting no change"}}, "known_limit": "Against 12 measured cases on GaN and SiC, ten of this method's conduction edges were within about 0.8 eV, as often high as low. MgO's was about 3 eV too low, and that of an oxide of Al and Ti 1.5 eV too high. So a change in the barrier for electrons between insulators was no better than predicting none.", "caveats": ["By our own rule, a cell is partly crystallised if its cations' strongest Bragg peak is over half a perfect crystal's. Glassy ones have 0.15 to 0.4 of it, and some lie between.", "The hybrid's gaps of these glasses can miss those of real films by about 2 eV either way. Silica's is 9.9 eV against a measured 8.9 (Afanas'ev and Stesmans, 2000), and MgO's barriers on GaN are 2.3 eV for holes and 0.1 for electrons, against a measured 1.2 and 2.8 (Supardan and colleagues, 2019)."], "quench_ps": 13.8, "partly_crystallised": false, "strongest_bragg_peak_of_the_cations": 0.421, "barriers_ev": {"electrons": 0.218, "holes": 2.353}, "r2scan_gap_at_one_k_point_ev": 2.364, "largest_force_left_ev_angstrom": 0.061, "structure_from_learned_potential": {"lattice_angstrom": [[9.228, 5.328, 0.0], [-9.228, 5.328, 0.0], [0.0, 0.0, 43.406]], "sites_fractional": [["Si", 0.0015, 0.5019, 0.6315], ["Si", 0.1669, 0.8363, 0.6307], ["Si", 0.0015, 0.0027, 0.6308], ["Si", 0.1668, 0.3383, 0.6317], ["Si", 0.3367, 0.674, 0.6334], ["Si", 0.3328, 0.1687, 0.6317], ["Si", 0.5019, 0.5008, 0.6323], ["Si", 0.6676, 0.8352, 0.6329], ["Si", 0.5014, 0.007, 0.632], ["Si", 0.6693, 0.3351, 0.6316], ["Si", 0.835, 0.6694, 0.6318], ["Si", 0.8367, 0.1677, 0.6304], ["C", 0.1692, 0.6692, 0.6175], ["C", 0.334, 0.0034, 0.6168], ["C", 0.1674, 0.1711, 0.6172], ["C", 0.3363, 0.5053, 0.6184], ["C", 0.5023, 0.8381, 0.6184], ["C", 0.5015, 0.3349, 0.6174], ["C", 0.6671, 0.6682, 0.6178], ["C", 0.833, 0.9989, 0.6167], ["C", 0.6688, 0.1694, 0.617], ["C", 0.835, 0.5029, 0.6174], ["C", 1.0, 0.8346, 0.6168], ["C", 0.0018, 0.3363, 0.6165], ["Si", 0.1674, 0.6669, 0.5737], ["Si", 0.3336, 0.0008, 0.5734], ["Si", 0.1667, 0.1676, 0.5735], ["Si", 0.3339, 0.5012, 0.574], ["Si", 0.5003, 0.834, 0.5741], ["Si", 0.5002, 0.3336, 0.5736], ["Si", 0.6666, 0.6669, 0.5738], ["Si", 0.8328, 0.9992, 0.5734], ["Si", 0.6667, 0.167, 0.5735], ["Si", 0.8336, 0.5005, 0.5736], ["Si", 0.9997, 0.8332, 0.5733], ["Si", 0.0005, 0.3339, 0.5733], ["C", 0.1667, 0.5, 0.559], ["C", 0.3333, 0.8333, 0.559], ["C", 0.1667, 1.0, 0.559], ["C", 0.3333, 0.3333, 0.559], ["C", 0.5, 0.6667, 0.559], ["C", 0.5, 0.1667, 0.559], ["C", 0.6667, 0.5, 0.559], ["C", 0.8333, 0.8333, 0.559], ["C", 0.6667, 1.0, 0.559], ["C", 0.8333, 0.3333, 0.559], ["C", 0.0, 0.6667, 0.559], ["C", 0.0, 0.1667, 0.559], ["Si", 0.1667, 0.5, 0.5153], ["Si", 0.3333, 0.8333, 0.5153], ["Si", 0.1667, 1.0, 0.5153], ["Si", 0.3333, 0.3333, 0.5153], ["Si", 0.5, 0.6667, 0.5153], ["Si", 0.5, 0.1667, 0.5153], ["Si", 0.6667, 0.5, 0.5153], ["Si", 0.8333, 0.8333, 0.5153], ["Si", 0.6667, 1.0, 0.5153], ["Si", 0.8333, 0.3333, 0.5153], ["Si", 0.0, 0.6667, 0.5153], ["Si", 0.0, 0.1667, 0.5153], ["C", 0.1667, 0.6667, 0.5008], ["C", 0.3333, 0.0, 0.5008], ["C", 0.1667, 0.1667, 0.5008], ["C", 0.3333, 0.5, 0.5008], ["C", 0.5, 0.8333, 0.5008], ["C", 0.5, 0.3333, 0.5008], ["C", 0.6667, 0.6667, 0.5008], ["C", 0.8333, 0.0, 0.5008], ["C", 0.6667, 0.1667, 0.5008], ["C", 0.8333, 0.5, 0.5008], ["C", 0.0, 0.8333, 0.5008], ["C", 0.0, 0.3333, 0.5008], ["Si", 0.1667, 0.6667, 0.4573], ["Si", 0.3333, 0.0, 0.4573], ["Si", 0.1667, 0.1667, 0.4573], ["Si", 0.3333, 0.5, 0.4573], ["Si", 0.5, 0.8333, 0.4573], ["Si", 0.5, 0.3333, 0.4573], ["Si", 0.6667, 0.6667, 0.4573], ["Si", 0.8333, 0.0, 0.4573], ["Si", 0.6667, 0.1667, 0.4573], ["Si", 0.8333, 0.5, 0.4573], ["Si", 0.0, 0.8333, 0.4573], ["Si", 0.0, 0.3333, 0.4573], ["C", 1.0, 0.5, 0.4429], ["C", 0.1667, 0.8333, 0.4429], ["C", 0.0, 0.0, 0.4429], ["C", 0.1667, 0.3333, 0.4429], ["C", 0.3333, 0.6667, 0.4429], ["C", 0.3333, 0.1667, 0.4429], ["C", 0.5, 0.5, 0.4429], ["C", 0.6667, 0.8333, 0.4429], ["C", 0.5, 1.0, 0.4429], ["C", 0.6667, 0.3333, 0.4429], ["C", 0.8333, 0.6667, 0.4429], ["C", 0.8333, 0.1667, 0.4429], ["Si", 1.0, 0.5, 0.3993], ["Si", 0.1667, 0.8333, 0.3993], ["Si", 0.0, 0.0, 0.3993], ["Si", 0.1667, 0.3333, 0.3993], ["Si", 0.3333, 0.6667, 0.3993], ["Si", 0.3333, 0.1667, 0.3993], ["Si", 0.5, 0.5, 0.3993], ["Si", 0.6667, 0.8333, 0.3993], ["Si", 0.5, 1.0, 0.3993], ["Si", 0.6667, 0.3333, 0.3993], ["Si", 0.8333, 0.6667, 0.3993], ["Si", 0.8333, 0.1667, 0.3993], ["C", 0.1667, 0.6667, 0.3848], ["C", 0.3333, 0.0, 0.3848], ["C", 0.1667, 0.1667, 0.3848], ["C", 0.3333, 0.5, 0.3848], ["C", 0.5, 0.8333, 0.3848], ["C", 0.5, 0.3333, 0.3848], ["C", 0.6667, 0.6667, 0.3848], ["C", 0.8333, 0.0, 0.3848], ["C", 0.6667, 0.1667, 0.3848], ["C", 0.8333, 0.5, 0.3848], ["C", 0.0, 0.8333, 0.3848], ["C", 0.0, 0.3333, 0.3848], ["H", 0.1667, 0.6667, 0.3601], ["H", 0.3333, 0.0, 0.3601], ["H", 0.1667, 0.1667, 0.3601], ["H", 0.3333, 0.5, 0.3601], ["H", 0.5, 0.8333, 0.3601], ["H", 0.5, 0.3333, 0.3601], ["H", 0.6667, 0.6667, 0.3601], ["H", 0.8333, 0.0, 0.3601], ["H", 0.6667, 0.1667, 0.3601], ["H", 0.8333, 0.5, 0.3601], ["H", 0.0, 0.8333, 0.3601], ["H", 0.0, 0.3333, 0.3601], ["Si", 0.0017, 0.503, 0.9996], ["Si", 0.163, 0.8341, 0.0007], ["Si", 0.9987, 0.0036, 0.0003], ["Si", 0.168, 0.3386, 0.9998], ["Si", 0.3326, 0.6704, 0.9999], ["Si", 0.3318, 0.1672, 0.9998], ["Si", 0.4993, 0.5001, 0.9999], ["Si", 0.6627, 0.8346, 0.9992], ["Si", 0.4965, 0.9995, 0.0009], ["Si", 0.6664, 0.333, 0.998], ["Si", 0.8285, 0.6739, 0.9991], ["Si", 0.8334, 0.17, 0.0004], ["C", 0.1656, 0.6687, 0.0146], ["C", 0.3301, 0.0011, 0.0146], ["C", 0.1664, 0.1704, 0.0139], ["C", 0.3332, 0.5025, 0.014], ["C", 0.4985, 0.834, 0.0146], ["C", 0.4999, 0.3328, 0.0136], ["C", 0.6626, 0.6684, 0.0144], ["C", 0.8314, 0.0013, 0.0139], ["C", 0.6663, 0.1685, 0.0142], ["C", 0.8326, 0.504, 0.0123], ["C", 0.9971, 0.8363, 0.0144], ["C", 0.0009, 0.3362, 0.0143], ["Si", 0.1665, 0.667, 0.058], ["Si", 0.3328, 0.0004, 0.0581], ["Si", 0.1667, 0.1674, 0.0579], ["Si", 0.3333, 0.5004, 0.0579], ["Si", 0.4998, 0.8332, 0.058], ["Si", 0.5003, 0.333, 0.0576], ["Si", 0.6659, 0.667, 0.0579], ["Si", 0.8327, 0.9999, 0.0578], ["Si", 0.6667, 0.1673, 0.0578], ["Si", 0.833, 0.5007, 0.0571], ["Si", 0.9992, 0.8337, 0.058], ["Si", 0.0003, 0.3339, 0.058], ["C", 0.1667, 0.5, 0.0724], ["C", 0.3333, 0.8333, 0.0724], ["C", 0.1667, 1.0, 0.0724], ["C", 0.3333, 0.3333, 0.0724], ["C", 0.5, 0.6667, 0.0724], ["C", 0.5, 0.1667, 0.0724], ["C", 0.6667, 0.5, 0.0724], ["C", 0.8333, 0.8333, 0.0724], ["C", 0.6667, 1.0, 0.0724], ["C", 0.8333, 0.3333, 0.0724], ["C", 0.0, 0.6667, 0.0724], ["C", 0.0, 0.1667, 0.0724], ["Si", 0.1667, 0.5, 0.116], ["Si", 0.3333, 0.8333, 0.116], ["Si", 0.1667, 1.0, 0.116], ["Si", 0.3333, 0.3333, 0.116], ["Si", 0.5, 0.6667, 0.116], ["Si", 0.5, 0.1667, 0.116], ["Si", 0.6667, 0.5, 0.116], ["Si", 0.8333, 0.8333, 0.116], ["Si", 0.6667, 1.0, 0.116], ["Si", 0.8333, 0.3333, 0.116], ["Si", 0.0, 0.6667, 0.116], ["Si", 0.0, 0.1667, 0.116], ["C", 0.1667, 0.6667, 0.1305], ["C", 0.3333, 0.0, 0.1305], ["C", 0.1667, 0.1667, 0.1305], ["C", 0.3333, 0.5, 0.1305], ["C", 0.5, 0.8333, 0.1305], ["C", 0.5, 0.3333, 0.1305], ["C", 0.6667, 0.6667, 0.1305], ["C", 0.8333, 0.0, 0.1305], ["C", 0.6667, 0.1667, 0.1305], ["C", 0.8333, 0.5, 0.1305], ["C", 0.0, 0.8333, 0.1305], ["C", 0.0, 0.3333, 0.1305], ["Si", 0.1667, 0.6667, 0.174], ["Si", 0.3333, 0.0, 0.174], ["Si", 0.1667, 0.1667, 0.174], ["Si", 0.3333, 0.5, 0.174], ["Si", 0.5, 0.8333, 0.174], ["Si", 0.5, 0.3333, 0.174], ["Si", 0.6667, 0.6667, 0.174], ["Si", 0.8333, 0.0, 0.174], ["Si", 0.6667, 0.1667, 0.174], ["Si", 0.8333, 0.5, 0.174], ["Si", 0.0, 0.8333, 0.174], ["Si", 0.0, 0.3333, 0.174], ["C", 1.0, 0.5, 0.1884], ["C", 0.1667, 0.8333, 0.1884], ["C", 0.0, 0.0, 0.1884], ["C", 0.1667, 0.3333, 0.1884], ["C", 0.3333, 0.6667, 0.1884], ["C", 0.3333, 0.1667, 0.1884], ["C", 0.5, 0.5, 0.1884], ["C", 0.6667, 0.8333, 0.1884], ["C", 0.5, 1.0, 0.1884], ["C", 0.6667, 0.3333, 0.1884], ["C", 0.8333, 0.6667, 0.1884], ["C", 0.8333, 0.1667, 0.1884], ["Si", 1.0, 0.5, 0.232], ["Si", 0.1667, 0.8333, 0.232], ["Si", 0.0, 0.0, 0.232], ["Si", 0.1667, 0.3333, 0.232], ["Si", 0.3333, 0.6667, 0.232], ["Si", 0.3333, 0.1667, 0.232], ["Si", 0.5, 0.5, 0.232], ["Si", 0.6667, 0.8333, 0.232], ["Si", 0.5, 1.0, 0.232], ["Si", 0.6667, 0.3333, 0.232], ["Si", 0.8333, 0.6667, 0.232], ["Si", 0.8333, 0.1667, 0.232], ["C", 0.1667, 0.6667, 0.2466], ["C", 0.3333, 0.0, 0.2466], ["C", 0.1667, 0.1667, 0.2466], ["C", 0.3333, 0.5, 0.2466], ["C", 0.5, 0.8333, 0.2466], ["C", 0.5, 0.3333, 0.2466], ["C", 0.6667, 0.6667, 0.2466], ["C", 0.8333, 0.0, 0.2466], ["C", 0.6667, 0.1667, 0.2466], ["C", 0.8333, 0.5, 0.2466], ["C", 0.0, 0.8333, 0.2466], ["C", 0.0, 0.3333, 0.2466], ["H", 0.1667, 0.6667, 0.2712], ["H", 0.3333, 0.0, 0.2712], ["H", 0.1667, 0.1667, 0.2712], ["H", 0.3333, 0.5, 0.2712], ["H", 0.5, 0.8333, 0.2712], ["H", 0.5, 0.3333, 0.2712], ["H", 0.6667, 0.6667, 0.2712], ["H", 0.8333, 0.0, 0.2712], ["H", 0.6667, 0.1667, 0.2712], ["H", 0.8333, 0.5, 0.2712], ["H", 0.0, 0.8333, 0.2712], ["H", 0.0, 0.3333, 0.2712], ["Zr", 0.5938, 0.3173, 0.7634], ["O", 0.1517, 0.8373, 0.9631], ["Zr", 0.7525, 0.8226, 0.9224], ["O", 0.0934, 0.489, 0.8312], ["O", 0.8278, 0.6692, 0.6703], ["O", 0.5407, 0.7456, 0.7602], ["Zr", 0.1044, 0.7758, 0.7578], ["O", 0.6716, 0.9622, 0.806], ["O", 0.32, 0.8104, 0.7891], ["O", 0.6748, 0.6717, 0.7192], ["O", 0.9843, 0.5908, 0.7827], ["O", 0.8094, 0.9745, 0.7298], ["O", 0.3876, 0.1526, 0.8469], ["O", 0.8456, 0.1778, 0.9624], ["O", 0.3418, 0.9996, 0.9099], ["Zr", 0.8625, 0.8661, 0.6996], ["O", 0.1703, 0.3456, 0.9603], ["O", 0.1059, 0.9204, 0.7876], ["O", 0.6478, 0.5301, 0.7808], ["O", 0.6767, 0.3427, 0.6697], ["Zr", 0.5199, 0.9188, 0.7705], ["O", 0.4934, 0.4853, 0.9623], ["O", 0.3336, 0.5134, 0.7176], ["O", 0.817, 0.6887, 0.9616], ["O", 0.1883, 0.6993, 0.7232], ["Zr", 0.3423, 0.957, 0.866], ["O", 0.7569, 0.3387, 0.889], ["La", 0.8366, 0.5338, 0.9286], ["O", 0.5749, 0.069, 0.8669], ["O", 0.33, 0.3962, 0.8451], ["La", 0.0231, 0.3362, 0.7849], ["O", 0.1728, 0.1676, 0.9109], ["O", 0.6025, 0.4863, 0.841], ["O", 0.8399, 0.7446, 0.8197], ["O", 0.6723, 0.3286, 0.9599], ["O", 0.3523, 0.5104, 0.9077], ["Zr", 0.441, 0.4693, 0.8047], ["O", 0.4961, 0.0177, 0.6698], ["Zr", 0.3121, 0.3136, 0.6989], ["O", 0.9643, 0.858, 0.911], ["O", 0.7246, 0.6478, 0.8941], ["O", 0.0694, 0.5899, 0.9023], ["O", 0.9977, 0.9962, 0.6683], ["O", 0.6911, 0.3272, 0.8122], ["O", 0.174, 0.3536, 0.6701], ["O", 0.8835, 0.2133, 0.8481], ["O", 0.8442, 0.1654, 0.6673], ["O", 0.0422, 0.3399, 0.9041], ["Zr", 0.9635, 0.4179, 0.8689], ["O", 0.7569, 0.4156, 0.7324], ["O", 0.1712, 0.8422, 0.6682], ["Zr", 0.8182, 0.5507, 0.8107], ["O", 0.3188, 0.7657, 0.8574], ["O", 0.9543, 0.8028, 0.7346], ["Zr", 0.3238, 0.8997, 0.6994], ["O", 0.3419, 0.688, 0.6723], ["Zr", 0.5144, 0.5771, 0.8729], ["Zr", 0.139, 0.5037, 0.7021], ["O", 0.3202, 0.6648, 0.9623], ["La", 0.7783, 0.8166, 0.7731], ["O", 0.3193, 0.165, 0.9611], ["La", 0.6266, 0.115, 0.9264], ["Zr", 0.5908, 0.2992, 0.8569], ["La", 0.1496, 0.1555, 0.8498], ["O", 0.8107, 0.0353, 0.9094], ["Zr", 0.9205, 0.7836, 0.8636], ["O", 0.2763, 0.9811, 0.7374], ["O", 0.5037, 0.4925, 0.6709], ["Zr", 0.7286, 0.0041, 0.852], ["O", 0.0054, 0.0164, 0.9617], ["O", 0.4891, 0.6609, 0.8293], ["O", 0.4968, 0.8937, 0.722], ["O", 0.0127, 0.5025, 0.9616], ["O", 0.6676, 0.8271, 0.6716], ["O", 0.0937, 0.1712, 0.7963], ["Zr", 0.1824, 0.5357, 0.9306], ["O", 0.6022, 0.1334, 0.759], ["Zr", 0.2933, 0.6529, 0.8199], ["Zr", 0.2075, 0.1123, 0.7669], ["O", 0.0002, 0.3595, 0.7315], ["Zr", 0.993, 0.1718, 0.9322], ["Zr", 0.1639, 0.9774, 0.9321], ["Zr", 0.6804, 0.4931, 0.6994], ["O", 0.9019, 0.5763, 0.8541], ["O", 0.1332, 0.918, 0.86], ["O", 0.8923, 0.9591, 0.856], ["O", 0.3972, 0.268, 0.7854], ["O", 0.3267, 0.1755, 0.6694], ["O", 0.1666, 0.1883, 0.7297], ["La", 0.7519, 0.1803, 0.7094], ["O", 0.4907, 0.3451, 0.7249], ["O", 0.4911, 0.9953, 0.964], ["O", 0.2756, 0.4919, 0.7878], ["Zr", 0.5087, 0.7099, 0.7098], ["O", 0.6622, 0.8362, 0.9613], ["Zr", 0.3706, 0.3462, 0.93], ["O", 0.5038, 0.3661, 0.8963], ["O", 0.6085, 0.7975, 0.8859], ["O", 0.0075, 0.4993, 0.6691]]}, "structure_after_r2scan": {"lattice_angstrom": [[9.228, 5.328, 0.0], [-9.228, 5.328, 0.0], [0.0, 0.0, 43.406]], "sites_fractional": [["Si", 0.0016, 0.5003, 0.6312], ["Si", 0.1669, 0.8346, 0.6306], ["Si", 0.0006, 0.0003, 0.6309], ["Si", 0.1665, 0.3354, 0.6315], ["Si", 0.3362, 0.6715, 0.6333], ["Si", 0.3329, 0.167, 0.6312], ["Si", 0.5019, 0.499, 0.6324], ["Si", 0.668, 0.8332, 0.6331], ["Si", 0.5014, 0.0043, 0.6321], ["Si", 0.6687, 0.3329, 0.6309], ["Si", 0.8348, 0.6668, 0.6318], ["Si", 0.8368, 0.1669, 0.6302], ["C", 0.169, 0.6678, 0.6174], ["C", 0.3342, 0.0016, 0.6168], ["C", 0.1667, 0.1685, 0.6171], ["C", 0.336, 0.5032, 0.6185], ["C", 0.5024, 0.836, 0.6185], ["C", 0.5012, 0.3335, 0.6171], ["C", 0.6671, 0.6665, 0.6179], ["C", 0.8329, 0.9978, 0.6169], ["C", 0.6684, 0.1672, 0.6169], ["C", 0.8351, 0.5011, 0.6172], ["C", 1.0, 0.833, 0.6169], ["C", 0.002, 0.335, 0.6163], ["Si", 0.1674, 0.6667, 0.5737], ["Si", 0.3336, 0.0004, 0.5734], ["Si", 0.1664, 0.167, 0.5735], ["Si", 0.334, 0.5009, 0.5741], ["Si", 0.5005, 0.8337, 0.5741], ["Si", 0.5002, 0.3334, 0.5736], ["Si", 0.6666, 0.6666, 0.5739], ["Si", 0.8327, 0.9989, 0.5735], ["Si", 0.6665, 0.1665, 0.5734], ["Si", 0.8337, 0.5003, 0.5735], ["Si", 0.9996, 0.8329, 0.5734], ["Si", 0.0006, 0.3337, 0.5732], ["C", 0.1667, 0.5, 0.559], ["C", 0.3333, 0.8333, 0.559], ["C", 0.1667, 1.0, 0.559], ["C", 0.3333, 0.3333, 0.559], ["C", 0.5, 0.6667, 0.559], ["C", 0.5, 0.1667, 0.559], ["C", 0.6667, 0.5, 0.559], ["C", 0.8333, 0.8333, 0.559], ["C", 0.6667, 1.0, 0.559], ["C", 0.8333, 0.3333, 0.559], ["C", 0.0, 0.6667, 0.559], ["C", 0.0, 0.1667, 0.559], ["Si", 0.1667, 0.5, 0.5153], ["Si", 0.3333, 0.8333, 0.5153], ["Si", 0.1667, 1.0, 0.5153], ["Si", 0.3333, 0.3333, 0.5153], ["Si", 0.5, 0.6667, 0.5153], ["Si", 0.5, 0.1667, 0.5153], ["Si", 0.6667, 0.5, 0.5153], ["Si", 0.8333, 0.8333, 0.5153], ["Si", 0.6667, 1.0, 0.5153], ["Si", 0.8333, 0.3333, 0.5153], ["Si", 0.0, 0.6667, 0.5153], ["Si", 0.0, 0.1667, 0.5153], ["C", 0.1667, 0.6667, 0.5008], ["C", 0.3333, 0.0, 0.5008], ["C", 0.1667, 0.1667, 0.5008], ["C", 0.3333, 0.5, 0.5008], ["C", 0.5, 0.8333, 0.5008], ["C", 0.5, 0.3333, 0.5008], ["C", 0.6667, 0.6667, 0.5008], ["C", 0.8333, 0.0, 0.5008], ["C", 0.6667, 0.1667, 0.5008], ["C", 0.8333, 0.5, 0.5008], ["C", 0.0, 0.8333, 0.5008], ["C", 0.0, 0.3333, 0.5008], ["Si", 0.1667, 0.6667, 0.4573], ["Si", 0.3333, 0.0, 0.4573], ["Si", 0.1667, 0.1667, 0.4573], ["Si", 0.3333, 0.5, 0.4573], ["Si", 0.5, 0.8333, 0.4573], ["Si", 0.5, 0.3333, 0.4573], ["Si", 0.6667, 0.6667, 0.4573], ["Si", 0.8333, 0.0, 0.4573], ["Si", 0.6667, 0.1667, 0.4573], ["Si", 0.8333, 0.5, 0.4573], ["Si", 0.0, 0.8333, 0.4573], ["Si", 0.0, 0.3333, 0.4573], ["C", 1.0, 0.5, 0.4429], ["C", 0.1667, 0.8333, 0.4429], ["C", 0.0, 0.0, 0.4429], ["C", 0.1667, 0.3333, 0.4429], ["C", 0.3333, 0.6667, 0.4429], ["C", 0.3333, 0.1667, 0.4429], ["C", 0.5, 0.5, 0.4429], ["C", 0.6667, 0.8333, 0.4429], ["C", 0.5, 1.0, 0.4429], ["C", 0.6667, 0.3333, 0.4429], ["C", 0.8333, 0.6667, 0.4429], ["C", 0.8333, 0.1667, 0.4429], ["Si", 1.0, 0.5, 0.3993], ["Si", 0.1667, 0.8333, 0.3993], ["Si", 0.0, 0.0, 0.3993], ["Si", 0.1667, 0.3333, 0.3993], ["Si", 0.3333, 0.6667, 0.3993], ["Si", 0.3333, 0.1667, 0.3993], ["Si", 0.5, 0.5, 0.3993], ["Si", 0.6667, 0.8333, 0.3993], ["Si", 0.5, 1.0, 0.3993], ["Si", 0.6667, 0.3333, 0.3993], ["Si", 0.8333, 0.6667, 0.3993], ["Si", 0.8333, 0.1667, 0.3993], ["C", 0.1667, 0.6667, 0.3848], ["C", 0.3333, 0.0, 0.3848], ["C", 0.1667, 0.1667, 0.3848], ["C", 0.3333, 0.5, 0.3848], ["C", 0.5, 0.8333, 0.3848], ["C", 0.5, 0.3333, 0.3848], ["C", 0.6667, 0.6667, 0.3848], ["C", 0.8333, 0.0, 0.3848], ["C", 0.6667, 0.1667, 0.3848], ["C", 0.8333, 0.5, 0.3848], ["C", 0.0, 0.8333, 0.3848], ["C", 0.0, 0.3333, 0.3848], ["H", 0.1667, 0.6667, 0.3601], ["H", 0.3333, 0.0, 0.3601], ["H", 0.1667, 0.1667, 0.3601], ["H", 0.3333, 0.5, 0.3601], ["H", 0.5, 0.8333, 0.3601], ["H", 0.5, 0.3333, 0.3601], ["H", 0.6667, 0.6667, 0.3601], ["H", 0.8333, 0.0, 0.3601], ["H", 0.6667, 0.1667, 0.3601], ["H", 0.8333, 0.5, 0.3601], ["H", 0.0, 0.8333, 0.3601], ["H", 0.0, 0.3333, 0.3601], ["Si", 0.0017, 0.5, 0.9996], ["Si", 0.1631, 0.831, 0.0009], ["Si", 0.9985, 0.9998, 0.0004], ["Si", 0.1676, 0.3353, 0.9999], ["Si", 0.3324, 0.6674, 0.9996], ["Si", 0.3312, 0.1637, 0.9998], ["Si", 0.4988, 0.4971, 0.9997], ["Si", 0.6628, 0.8319, 0.9992], ["Si", 0.496, 0.9965, 0.0009], ["Si", 0.6655, 0.329, 0.9979], ["Si", 0.8281, 0.6702, 0.9989], ["Si", 0.833, 0.1665, 0.0004], ["C", 0.1657, 0.6661, 0.0146], ["C", 0.33, 0.9985, 0.0148], ["C", 0.166, 0.1674, 0.0139], ["C", 0.3332, 0.5, 0.0139], ["C", 0.4983, 0.8314, 0.0145], ["C", 0.4995, 0.3302, 0.0135], ["C", 0.6625, 0.6656, 0.0142], ["C", 0.8315, 0.9986, 0.014], ["C", 0.6661, 0.1654, 0.0142], ["C", 0.8323, 0.5009, 0.0121], ["C", 0.9967, 0.833, 0.0144], ["C", 0.0003, 0.3333, 0.0143], ["Si", 0.1665, 0.6665, 0.058], ["Si", 0.3327, 0.9999, 0.0581], ["Si", 0.1666, 0.167, 0.0579], ["Si", 0.3333, 0.5, 0.0577], ["Si", 0.4997, 0.8325, 0.0579], ["Si", 0.5001, 0.3324, 0.0575], ["Si", 0.6657, 0.6664, 0.0577], ["Si", 0.8327, 0.9994, 0.0578], ["Si", 0.6667, 0.1667, 0.0578], ["Si", 0.833, 0.5003, 0.057], ["Si", 0.999, 0.8331, 0.0579], ["Si", 0.0002, 0.3334, 0.0579], ["C", 0.1667, 0.5, 0.0724], ["C", 0.3333, 0.8333, 0.0724], ["C", 0.1667, 1.0, 0.0724], ["C", 0.3333, 0.3333, 0.0724], ["C", 0.5, 0.6667, 0.0724], ["C", 0.5, 0.1667, 0.0724], ["C", 0.6667, 0.5, 0.0724], ["C", 0.8333, 0.8333, 0.0724], ["C", 0.6667, 1.0, 0.0724], ["C", 0.8333, 0.3333, 0.0724], ["C", 0.0, 0.6667, 0.0724], ["C", 0.0, 0.1667, 0.0724], ["Si", 0.1667, 0.5, 0.116], ["Si", 0.3333, 0.8333, 0.116], ["Si", 0.1667, 1.0, 0.116], ["Si", 0.3333, 0.3333, 0.116], ["Si", 0.5, 0.6667, 0.116], ["Si", 0.5, 0.1667, 0.116], ["Si", 0.6667, 0.5, 0.116], ["Si", 0.8333, 0.8333, 0.116], ["Si", 0.6667, 1.0, 0.116], ["Si", 0.8333, 0.3333, 0.116], ["Si", 0.0, 0.6667, 0.116], ["Si", 0.0, 0.1667, 0.116], ["C", 0.1667, 0.6667, 0.1305], ["C", 0.3333, 0.0, 0.1305], ["C", 0.1667, 0.1667, 0.1305], ["C", 0.3333, 0.5, 0.1305], ["C", 0.5, 0.8333, 0.1305], ["C", 0.5, 0.3333, 0.1305], ["C", 0.6667, 0.6667, 0.1305], ["C", 0.8333, 0.0, 0.1305], ["C", 0.6667, 0.1667, 0.1305], ["C", 0.8333, 0.5, 0.1305], ["C", 0.0, 0.8333, 0.1305], ["C", 0.0, 0.3333, 0.1305], ["Si", 0.1667, 0.6667, 0.174], ["Si", 0.3333, 0.0, 0.174], ["Si", 0.1667, 0.1667, 0.174], ["Si", 0.3333, 0.5, 0.174], ["Si", 0.5, 0.8333, 0.174], ["Si", 0.5, 0.3333, 0.174], ["Si", 0.6667, 0.6667, 0.174], ["Si", 0.8333, 0.0, 0.174], ["Si", 0.6667, 0.1667, 0.174], ["Si", 0.8333, 0.5, 0.174], ["Si", 0.0, 0.8333, 0.174], ["Si", 0.0, 0.3333, 0.174], ["C", 1.0, 0.5, 0.1884], ["C", 0.1667, 0.8333, 0.1884], ["C", 0.0, 0.0, 0.1884], ["C", 0.1667, 0.3333, 0.1884], ["C", 0.3333, 0.6667, 0.1884], ["C", 0.3333, 0.1667, 0.1884], ["C", 0.5, 0.5, 0.1884], ["C", 0.6667, 0.8333, 0.1884], ["C", 0.5, 1.0, 0.1884], ["C", 0.6667, 0.3333, 0.1884], ["C", 0.8333, 0.6667, 0.1884], ["C", 0.8333, 0.1667, 0.1884], ["Si", 1.0, 0.5, 0.232], ["Si", 0.1667, 0.8333, 0.232], ["Si", 0.0, 0.0, 0.232], ["Si", 0.1667, 0.3333, 0.232], ["Si", 0.3333, 0.6667, 0.232], ["Si", 0.3333, 0.1667, 0.232], ["Si", 0.5, 0.5, 0.232], ["Si", 0.6667, 0.8333, 0.232], ["Si", 0.5, 1.0, 0.232], ["Si", 0.6667, 0.3333, 0.232], ["Si", 0.8333, 0.6667, 0.232], ["Si", 0.8333, 0.1667, 0.232], ["C", 0.1667, 0.6667, 0.2466], ["C", 0.3333, 0.0, 0.2466], ["C", 0.1667, 0.1667, 0.2466], ["C", 0.3333, 0.5, 0.2466], ["C", 0.5, 0.8333, 0.2466], ["C", 0.5, 0.3333, 0.2466], ["C", 0.6667, 0.6667, 0.2466], ["C", 0.8333, 0.0, 0.2466], ["C", 0.6667, 0.1667, 0.2466], ["C", 0.8333, 0.5, 0.2466], ["C", 0.0, 0.8333, 0.2466], ["C", 0.0, 0.3333, 0.2466], ["H", 0.1667, 0.6667, 0.2712], ["H", 0.3333, 0.0, 0.2712], ["H", 0.1667, 0.1667, 0.2712], ["H", 0.3333, 0.5, 0.2712], ["H", 0.5, 0.8333, 0.2712], ["H", 0.5, 0.3333, 0.2712], ["H", 0.6667, 0.6667, 0.2712], ["H", 0.8333, 0.0, 0.2712], ["H", 0.6667, 0.1667, 0.2712], ["H", 0.8333, 0.5, 0.2712], ["H", 0.0, 0.8333, 0.2712], ["H", 0.0, 0.3333, 0.2712], ["Zr", 0.592, 0.3021, 0.7627], ["O", 0.1525, 0.8321, 0.9634], ["Zr", 0.7534, 0.81, 0.923], ["O", 0.0898, 0.47, 0.8309], ["O", 0.8283, 0.6639, 0.6703], ["O", 0.5388, 0.7295, 0.7599], ["Zr", 0.1065, 0.7608, 0.7586], ["O", 0.6691, 0.9439, 0.8061], ["O", 0.3174, 0.7891, 0.7886], ["O", 0.6782, 0.6629, 0.7192], ["O", 0.9826, 0.5737, 0.7823], ["O", 0.8074, 0.9631, 0.7299], ["O", 0.3872, 0.1343, 0.8467], ["O", 0.8439, 0.1705, 0.9622], ["O", 0.3405, 0.9851, 0.9099], ["Zr", 0.8665, 0.8576, 0.6999], ["O", 0.1695, 0.3389, 0.9604], ["O", 0.1182, 0.9062, 0.7889], ["O", 0.6466, 0.5127, 0.781], ["O", 0.6736, 0.3372, 0.6688], ["Zr", 0.5183, 0.9024, 0.7706], ["O", 0.4931, 0.4808, 0.9621], ["O", 0.3306, 0.5037, 0.7173], ["O", 0.8157, 0.6817, 0.9612], ["O", 0.1856, 0.6846, 0.7231], ["Zr", 0.3413, 0.939, 0.8661], ["O", 0.755, 0.3233, 0.8893], ["La", 0.8336, 0.5208, 0.9289], ["O", 0.5733, 0.0503, 0.8677], ["O", 0.3281, 0.3763, 0.8451], ["La", 0.0235, 0.3184, 0.7835], ["O", 0.1722, 0.1577, 0.911], ["O", 0.6018, 0.4714, 0.8412], ["O", 0.8429, 0.7286, 0.8191], ["O", 0.6705, 0.3207, 0.9599], ["O", 0.3514, 0.4997, 0.9075], ["Zr", 0.4407, 0.4512, 0.805], ["O", 0.4965, 0.0107, 0.6701], ["Zr", 0.3104, 0.3043, 0.699], ["O", 0.9648, 0.8462, 0.9112], ["O", 0.7254, 0.6345, 0.8944], ["O", 0.0657, 0.5766, 0.9023], ["O", 0.9954, 0.9914, 0.6685], ["O", 0.6886, 0.3104, 0.8129], ["O", 0.1731, 0.3468, 0.6699], ["O", 0.8824, 0.1953, 0.8489], ["O", 0.8465, 0.1667, 0.6671], ["O", 0.042, 0.3299, 0.9044], ["Zr", 0.9621, 0.4021, 0.869], ["O", 0.7531, 0.398, 0.7317], ["O", 0.1719, 0.8394, 0.6682], ["Zr", 0.8174, 0.5332, 0.8107], ["O", 0.3161, 0.7469, 0.8573], ["O", 0.9587, 0.7982, 0.7359], ["Zr", 0.3223, 0.8829, 0.699], ["O", 0.3405, 0.6836, 0.6722], ["Zr", 0.5137, 0.5626, 0.8731], ["Zr", 0.1335, 0.4899, 0.7015], ["O", 0.3205, 0.6595, 0.962], ["La", 0.7757, 0.8011, 0.7734], ["O", 0.3183, 0.1581, 0.9612], ["La", 0.6258, 0.0999, 0.9265], ["Zr", 0.5886, 0.2835, 0.857], ["La", 0.1467, 0.1361, 0.8492], ["O", 0.8132, 0.0225, 0.9096], ["Zr", 0.9191, 0.7667, 0.8636], ["O", 0.2785, 0.9672, 0.7371], ["O", 0.504, 0.4909, 0.6712], ["Zr", 0.7272, 0.9874, 0.8523], ["O", 0.005, 0.0086, 0.9617], ["O", 0.4859, 0.6422, 0.8296], ["O", 0.4987, 0.8812, 0.7219], ["O", 0.0131, 0.498, 0.9616], ["O", 0.6694, 0.824, 0.6718], ["O", 0.0862, 0.1473, 0.7955], ["Zr", 0.1825, 0.5279, 0.9309], ["O", 0.6017, 0.1186, 0.7596], ["Zr", 0.2901, 0.6333, 0.8198], ["Zr", 0.2057, 0.0934, 0.7663], ["O", 0.9964, 0.3439, 0.7309], ["Zr", 0.9924, 0.1627, 0.9326], ["Zr", 0.1649, 0.9686, 0.9318], ["Zr", 0.681, 0.4825, 0.6991], ["O", 0.8999, 0.5597, 0.854], ["O", 0.132, 0.8995, 0.8609], ["O", 0.8906, 0.9402, 0.8555], ["O", 0.3943, 0.2509, 0.7848], ["O", 0.3272, 0.1733, 0.6688], ["O", 0.1662, 0.1737, 0.7293], ["La", 0.7408, 0.1516, 0.7091], ["O", 0.4907, 0.336, 0.7243], ["O", 0.488, 0.9897, 0.9641], ["O", 0.2761, 0.4739, 0.788], ["Zr", 0.5096, 0.6966, 0.7093], ["O", 0.6631, 0.8328, 0.9613], ["Zr", 0.3703, 0.3375, 0.9302], ["O", 0.5022, 0.3528, 0.8967], ["O", 0.6098, 0.784, 0.8858], ["O", 0.008, 0.4976, 0.6689]]}, "definitions": "The barrier for holes is the channel's valence edge less the insulator's, and that for electrons is the insulator's conduction edge less the channel's. By our own rule, the glass's valence edge passes over one filled level for every 20 anions, which in oxides usually puts it 0.2 to 0.7 eV under the highest, and with nitrogen can put it further. Its conduction edge passes over up to as many empty levels that are spread over fewer than ten atoms.", "run_times": ["r²SCAN and HSE06 on the channel's crystal (8 atoms): 8 s on 16 vCPUs (Intel Xeon).", "melt, quench and vibrations of the glass with PET-MAD, 6 runs (87 atoms): 1,608 to 2,473 s each on 4 vCPUs (AMD EPYC).", "r²SCAN relaxation of the glass in the DFT code, 6 runs (87 atoms): 138 to 310 s each on 16 vCPUs (AMD EPYC, Intel Xeon).", "levels of the glass in the DFT code, once with HSE06 and twice with dielectric-dependent PBE0, 6 runs (87 atoms): 218 to 367 s each on 16 vCPUs (AMD EPYC, Intel Xeon).", "melt and quench of the insulator on the channel with PET-MAD, 10 runs (267 atoms): 582 to 2,076 s each on 16 vCPUs (AMD EPYC, Intel Xeon).", "r²SCAN relaxation of the stack in the DFT code, 10 runs (363 atoms): 183 to 547 s each on 16 vCPUs (Intel Xeon)."]}